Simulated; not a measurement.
{"formula": "La6Sb3P2Te", "space_group": "C2/m", "property": "orbital make-up of the electronic states", "method": {"name": "r²SCAN+rVV10, with Löwdin's projections of the states", "program": "our DFT code", "known_error": "In our tests on 61 crystals, our DFT code and VASP agreed within 0.05 eV on a centre and 1 point on a share nine times in ten, but another choice of orbitals often changes a share by 10 to 60% of itself, and typically moves a centre by 0.1 eV, or by 0.3 for an early metal's d and 0.7 for a metal's p."}, "notes": ["Our DFT code projects the states on free atoms' orbitals, made orthogonal by Löwdin's method, and our own script averages over energy, so counts and shares are approximate.", "A shell's centre is the mean energy of the middle 80% of its filled states, over all its element's atoms, and its marks are the means around their 10% and 90% points. Its count includes its share of the bonds, so a formally empty shell has one too.", "Energies are from the Fermi level, and states are counted down to −12 eV, or −17 for La 5d, Sb 5s, Sb 5p, P 3p, Te 5s and Te 5p. A shell may have gaps between its marks, so its centre is a mean and needn't be a level. Weight in a distant band can pull a mark far out, and the centre too.", "Densities of states are of both spins, and are converged to about 5%, except beside narrow peaks and in dips. Those at the Fermi level are averaged over about 0.1 eV, so beside a steep edge they take in its tail.", "The rest of the states lies in shells that aren't named, such as most elements' outer s, or in no orbital, as between the atoms. Most metals' empty p shells aren't projected on, so their neighbours' counts and shares take in part of that weight.", "The d shell of La is wide enough to take in part of the neighbours' states, so its weight in the filled states and at the Fermi level can be too high.", "The f shell of La is empty in the free atom, so its count is mixed in from other states, and its weight in the filled states and at the Fermi level depends much on the projection.", "These states are calculated without spin–orbit coupling, which would split Sb 5p and Te 5p."], "values": {"filled_shells": {"La 5d": {"electrons_per_atom": 2.0, "centre_eV": null, "lower_mark_eV": null, "upper_mark_eV": -1.0}, "La 4f": {"electrons_per_atom": 0.2, "centre_eV": -1.83, "lower_mark_eV": -4.7, "upper_mark_eV": -0.8}, "Sb 5s": {"electrons_per_atom": 1.5, "centre_eV": -8.83, "lower_mark_eV": -9.1, "upper_mark_eV": -8.5}, "Sb 5p": {"electrons_per_atom": 3.7, "centre_eV": -1.98, "lower_mark_eV": -3.1, "upper_mark_eV": -1.3}, "P 3p": {"electrons_per_atom": 3.9, "centre_eV": -2.38, "lower_mark_eV": -3.1, "upper_mark_eV": -1.6}, "Te 5s": {"electrons_per_atom": 1.6, "centre_eV": -11.87, "lower_mark_eV": -11.9, "upper_mark_eV": -11.6}, "Te 5p": {"electrons_per_atom": 4.4, "centre_eV": -3.66, "lower_mark_eV": -4.2, "upper_mark_eV": -2.3}}, "states_at_the_fermi_level_per_eV_per_atom": 0.22, "mean_states_per_eV_per_atom_in_ranges_from_the_fermi_level": {"−1.5 to 0 eV": 0.32, "−0.3 to 0 eV": 0.18, "0 to 0.3 eV": 0.33, "0 to 1.5 eV": 0.63}, "shares_at_the_fermi_level_percent": {"La 5d": 74, "La 4f": 9, "Sb 5p": 8, "P 3p": 3, "Te 5p": 2, "the rest": 4}, "states_at_the_fermi_level_per_eV_per_atom_of_its_element": {"La 5d": 0.33, "La 4f": 0.04, "Sb 5s": 0.001, "Sb 5p": 0.068, "P 3p": 0.046, "Te 5s": 0.001, "Te 5p": 0.042}}, "structure": {"cell": {"a": 19.561, "b": 4.484, "c": 9.018, "beta": 103.14}, "sites": [["La", "4i", 0.1711, 0, 0.6013], ["La", "4i", 0.1718, 0, 0.073], ["La", "4i", 0.4919, 0, 0.2401], ["Sb", "2a", 0, 0, 0], ["Sb", "4i", 0.3376, 0, 0.6669], ["P", "4i", 0.3319, 0, 0.1652], ["Te", "2c", 0, 0, 0.5]], "relaxed_in": "r²SCAN+rVV10", "starting_structure": "a calculated one from the Alexandria database"}, "ground_state": {"method": "r²SCAN+rVV10", "program": "our DFT code", "energy_above_hull_meV_per_atom": 34, "magnetic_order": "none"}, "notes_on_the_results": {"notes": ["Part of La 5d lies far down, among the s bands, which pull its lower mark down to −7.7 eV, and can pull its centre too, which comes out at −2.68 eV, so neither is given as a value.", "Within 1.5 eV of the Fermi level the density of states, per eV and atom and averaged over about 0.1 eV, is highest (1.37) at the upper end of that range. Within 1.5 eV of the Fermi level it is lowest (0.043) at −0.65 eV."]}, "run_times": {"this_property": ["Our DFT code, r²SCAN+rVV10 single point with density of states (12 atoms, 256 k-points, 1,800-point k-mesh for the density of states): 1.9 min on 16 vCPUs (AMD EPYC)."]}}